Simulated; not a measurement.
{"film": "amorphous Ga–Zn oxide (Ga:Zn = 1:1)", "defect": "an oxygen vacancy", "method": "Plane-wave PAW DFT in VASP 6.6.1, with the potentials In_d, Ga_d_GW, Zn, O and H, at 450 eV, in a periodic amorphous cell of about 72 metal atoms, made self-consistent at the one k-point (¼, ¼, ¼). Each run begins with a rough one in PBEsol, which in a charged cell gives a BRMIX warning, as it starts from neutral atoms. Every run is a single point at a structure that r²SCAN relaxed in our DFT code, in a cell that a learned potential had quenched. A defect's structure is a minimum from a search about one site. It needn't be the lowest there, nor its charge the stable one. The cell has one defect for about 100 O, and a uniform background cancels any charge. Its O are matched to the perfect film's by the least movement, which also names any vacant site, and a distance from the defect is from the nearest of that site and its H. r²SCAN and LAK are meta-GGAs, and HSE06 is a screened hybrid. A quadrupole coupling, as NMR sees it, is C_Q = eQV_zz/h, where V_zz is the largest principal value in size of the electric field gradient at the nucleus, with the atoms at rest and no spin. η is that tensor's asymmetry, from 0 to 1, and near 1 the sign of C_Q means little. Q is 2.85783 for ²H, −25.58 for ¹⁷O, 772 for ¹¹⁵In, 107 for ⁷¹Ga and 122 for ⁶⁷Zn, in mb (Pyykkö, Mol. Phys. 116, 1328, 2018), the last good to 8%. The cores are frozen, so their polarisation is left out. The atoms described are any H, any hydroxyl's O, the nearest metal to any H on metal and, where electrons are trapped, the nearby metal or pair of metals whose spheres gain most s electrons in r²SCAN. Beside an H, those must also match the metals that hold the electrons in our DFT code. If that leaves no O or no metal, the most changed one is added, which is that within 4 Å whose 1s level the defect moves most, up or down. In, Ga and Zn count as bonded to O within 2.65, 2.35 and 2.5 Å, and to H within 2.45, 2.2 and 2.25, and H to O within 1.3.", "film's_making": "The film is modelled by 8 cubic, periodic and stoichiometric cells of 162 atoms, with no surface and no hydrogen of their own. A learned potential cooled each from a melt, at 10 K/ps from 1,900 to 700 K, at no pressure. r²SCAN relaxed the cells to zero pressure, though a cube keeps a shear stress of about 1 GPa, and aged them: it put a vacancy (neutral, and +2) or a proton at each O, or a hydride beside each metal atom, relaxed, undid that and relaxed again, and kept any form that was over 0.04 eV lower with no O–O or metal–metal bond. A wider search can still find lower ones. A sputtered or ALD film isn't made so, and its structure may differ.", "known_errors": "Against PySCF's r²SCAN with all electrons in 11 small molecules, the gradients at In, Ga and Zn were on average 10 to 12% too small with the usual potentials, and 2 to 4% with semicore ones, which free the next s and p shells. With either they were about 4% too small at O, and 3% too large at H. In four cells of amorphous InGaZnO₄, semicore potentials raised In's by 10%, Ga's by 9% and Zn's by 4%. No value here is corrected for that. In five defects' cells with the usual potentials, a cutoff of 600 eV or four k-points moved an element's in r²SCAN by under 1% on average. No larger cell was tried, and no second code has repeated a film.", "lab_check": "Against seven measured couplings of Zn, Ga and O in crystalline oxides and hydroxides, r²SCAN's median miss was 20%, which misses our bar of 15%, LAK's 20% and HSE06's 18%. r²SCAN's were 20 to 26% too small at three Ga, 43% at the one Zn, and up to 17% too large at three O. With semicore potentials, which we tried afterwards, its median miss was 18%. We found none at In or H, or in a film.", "series": "Quadrupole couplings: oxygen vacancies in amorphous Ga–Zn oxide (Ga:Zn = 1:1)", "cell": {"name": "cell 4, site 72", "atoms_with_no_defect": "Ga36 Zn36 O90", "side_Å": 12.64, "film's_density_g/cm³": 5.17}, "charge": "+2", "metals_about_the_vacant_site_in_the_perfect_film": "Ga2Zn", "atoms_within_4_Å_of_the_defect_or_described_below,_by_their_numbers_in_this_cell,_xyz_in_Å": "the vacant site: 0.00 0.00 0.00; O 92: -0.82 1.56 -0.73; O 149: -0.27 -0.45 1.92; Zn 69: 0.48 1.85 0.77; Ga 25: -1.88 0.09 -0.94; Ga 11: 0.62 -2.00 1.36; O 123: -1.06 -1.24 -2.02; O 72: 2.24 1.11 1.03; O 78: -2.73 -0.52 0.57; Ga 1: -1.92 -1.34 2.01; O 157: -1.06 -2.88 1.52; O 122: 0.05 2.23 2.67; O 133: 2.28 -1.70 2.10; O 88: 1.45 -3.27 0.25; Ga 9: 0.03 -0.91 -3.54; O 94: 0.84 3.57 -0.39; Ga 23: -0.67 3.29 -1.57; Zn 39: 0.09 0.42 3.69; O 100: 1.77 -1.06 -3.09; Ga 8: 2.97 0.00 2.26; Zn 57: 3.39 1.97 -0.13", "about_this_form": ["The film doesn't go back once this defect is undone, so its changes include a lasting rearrangement."], "nuclei": [{"nucleus": "¹⁷O of atom 92", "is": "the most changed O within 4 Å", "neighbours_(and_how_many_O_each_metal_has)": "Ga at 1.82 Å (4 O), Ga at 1.93 Å (5 O), Zn at 2.01 Å (4 O)", "from_the_defect_Å": 1.91, "in_the_perfect_film": "Ga at 1.83 Å (5 O), Ga at 1.90 Å (5 O), Zn at 2.18 Å (6 O)", "moved_from_there_Å": 1.17, "in_the_perfect_film_in_r²SCAN": {"C_Q_MHz": -5.78, "η": 0.32}, "C_Q_MHz": {"r²SCAN": 5.6, "LAK": 5.16, "HSE06": 5.82}, "η": {"r²SCAN": 0.84, "LAK": 0.86, "HSE06": 0.85}}, {"nucleus": "⁷¹Ga of atom 25", "is": "the most changed metal within 4 Å", "neighbours": "O at 1.82, 1.84, 1.90 and 1.95 Å; nearest metal Ga at 3.06 Å", "from_the_defect_Å": 2.1, "in_the_perfect_film": "O at 1.83, 1.89, 1.94, 1.94 and 2.19 Å; nearest metal Zn at 3.14 Å", "moved_from_there_Å": 0.15, "in_the_perfect_film_in_r²SCAN": {"C_Q_MHz": -17.2, "η": 0.49}, "C_Q_MHz": {"r²SCAN": 25.2, "LAK": 25.3, "HSE06": 26.2}, "η": {"r²SCAN": 0.57, "LAK": 0.58, "HSE06": 0.6}}], "other_atoms_within_4_Å": {"columns": "the atom (and its neighbours), its distance from the defect in Å, C_Q in MHz in the perfect film in r²SCAN, the same here in r²SCAN, LAK and HSE06, and η here in r²SCAN", "rows": ["O 149 (Ga2Zn) 1.99 -4.47 -3.61 -3.52 -3.66 0.87", "Zn 69 (4 O, was 5 O) 2.06 14.6 18.9 19.2 19.5 0.68", "Ga 11 (4 O) 2.50 -28.7 49.3 49.2 51.0 0.17", "O 123 (Ga3) 2.60 5.28 5.51 5.13 5.67 0.31", "O 72 (GaZn2, was GaZn3) 2.71 -3.30 4.60 4.12 4.82 0.86", "O 78 (Ga2Zn, was Ga3Zn) 2.84 3.72 -4.09 -3.91 -4.25 0.80", "Ga 1 (4 O) 3.09 19.1 16.4 16.4 16.9 0.94", "O 157 (Ga2Zn, was Ga2Zn2) 3.43 3.09 3.94 3.59 4.13 0.91", "O 122 (GaZn3) 3.48 2.54 -3.10 -2.96 -3.24 0.75", "O 133 (Ga3) 3.54 5.11 4.25 3.91 4.44 0.51", "O 88 (Ga2Zn2, was Ga2Zn) 3.59 -4.25 2.67 2.43 2.75 0.56", "Ga 9 (4 O) 3.66 9.5 -13.4 -13.4 -14.0 0.33", "O 94 (Ga2Zn, was Ga2Zn2) 3.69 4.09 5.08 4.80 5.24 0.91", "Ga 23 (5 O) 3.71 9.7 -7.5 -7.5 -8.0 0.81", "Zn 39 (5 O, was 4 O) 3.72 -19.8 18.6 18.9 18.8 0.37", "O 100 (GaZn2) 3.72 5.00 5.27 4.98 5.35 0.60", "Ga 8 (4 O) 3.73 14.8 -14.0 -14.0 -14.7 0.80", "Zn 57 (3 O, was 4 O) 3.92 16.4 52.4 53.2 53.2 0.34"]}, "run_times": ["r²SCAN ground state, with core levels and field gradients, in VASP, 2 runs (161 to 162 atoms): 352 to 398 s each on 16 vCPUs (AMD EPYC, Intel Xeon).", "LAK ground state, with core levels and field gradients, in VASP (161 atoms): 555 s on 16 vCPUs (Intel Xeon).", "HSE06 ground state, with core levels and field gradients, in VASP (161 atoms): 3,164 s on 16 vCPUs (AMD EPYC)."]}